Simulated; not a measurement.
{"formula": "Sr5RhAu2", "space_group": "C2/c", "property": "Bader charges", "method": {"name": "r²SCAN, with Bader's analysis of the density", "program": "our DFT code", "known_error": "In our tests on over 100 crystals, our DFT code's and VASP's mean charges of an element differed by 0.01 e in the median, and by about 0.3 e at most, in perchlorates, where our DFT code's match a calculation with all the electrons."}, "notes": ["Sites are numbered by element in the order of the structure's list, and are given only where an element's atoms differ by 0.05 e or more.", "A Bader charge is not an oxidation state: in a salt it's usually smaller, and in an alloy it also counts how the atoms share the space.", "Our own script averages the atoms' charges, and gives any maximum of the density on a bond between two like atoms of a non-metal or metalloid to those atoms.", "Electrons between the atoms, as in an electride, count as an atom's unless the density has a maximum there.", "The values leave out spin–orbit coupling."], "structure": {"cell": {"a": 17.812, "b": 7.472, "c": 8.237, "beta": 96.53}, "sites": [["Sr", "4e", 0, 0.0724, 0.25], ["Sr", "8f", 0.0958, 0.3917, 0.921], ["Sr", "8f", 0.2167, 0.0764, 0.3102], ["Rh", "4c", 0.25, 0.25, 0], ["Au", "8f", 0.0988, 0.2116, 0.572]], "relaxed_in": "r²SCAN", "starting_structure": "a calculated one from the Alexandria database"}, "values": {"mean_charges_e": {"Sr": 1.19, "Rh": -2.14, "Au": -1.92}, "charges_of_unlike_sites_e": {"Sr1": 1.15, "Sr2": 1.18, "Sr3": 1.23}, "mean_basin_volumes_Å3": {"Sr": 24.8, "Rh": 45.8, "Au": 51.2}}, "ground_state": {"method": "r²SCAN", "program": "our DFT code", "energy_above_hull_meV_per_atom": 30, "magnetic_order": "none"}, "run_times": {"this_property": ["Our DFT code, r²SCAN single point with Bader charges (16 atoms, 162 k-points): 33 s on 16 vCPUs (AMD EPYC)."]}}